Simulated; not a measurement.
{"formula": "MoCo2Ir", "space_group": "Cmcm", "property": "orbital make-up of the electronic states", "method": {"name": "r²SCAN, with Löwdin's projections of the states", "program": "our DFT code", "known_error": "In our tests on 61 crystals, our DFT code and VASP agreed within 0.05 eV on a centre and 1 point on a share nine times in ten, but another choice of orbitals often changes a share by 10 to 60% of itself, and typically moves a centre by 0.1 eV, or by 0.3 for an early metal's d and 0.7 for a metal's p."}, "notes": ["Our DFT code projects the states on free atoms' orbitals, made orthogonal by Löwdin's method, and our own script averages over energy, so counts and shares are approximate.", "A shell's centre is the mean energy of the middle 80% of its filled states, over all its element's atoms, and its marks are the means around their 10% and 90% points. Its count includes its share of the bonds, so a formally empty shell has one too.", "Energies are from the Fermi level, and states are counted down to −12 eV, or −17 for Mo 4d. A shell may have gaps between its marks, so its centre is a mean and needn't be a level. Weight in a distant band can pull a mark far out, and the centre too.", "Densities of states are of both spins, and are converged to about 5%, except beside narrow peaks and in dips. Those at the Fermi level are averaged over about 0.1 eV, so beside a steep edge they take in its tail.", "The rest of the states lies in shells that aren't named, such as most elements' outer s, or in no orbital, as between the atoms. Most metals' empty p shells aren't projected on, so their neighbours' counts and shares take in part of that weight.", "These states are calculated without spin–orbit coupling, which would split Ir 5d.", "The remaining notes are on the crystal's structure and ground state.", "r²SCAN puts the magnetic metals Cr, Fe and Co too low in energy beside many of their compounds, so one that has been made can seem unstable, most of all where that element is among its competing phases.", "r²SCAN can give a metal moments that are too large, or that the real one lacks, and can choose the wrong order."], "values": {"filled_shells": {"Mo 4d": {"electrons_per_atom": 5.3, "centre_eV": -3.39, "lower_mark_eV": -5.9, "upper_mark_eV": -0.9}, "Co 3d": {"electrons_per_atom": 7.8, "centre_eV": -2.35, "lower_mark_eV": -4.7, "upper_mark_eV": -0.7}, "Ir 5d": {"electrons_per_atom": 7.9, "centre_eV": -3.73, "lower_mark_eV": -5.8, "upper_mark_eV": -1.1}}, "states_at_the_fermi_level_per_eV_per_atom": 0.5, "mean_states_per_eV_per_atom_in_ranges_from_the_fermi_level": {"−1.5 to 0 eV": 1.25, "−0.3 to 0 eV": 0.58, "0 to 0.3 eV": 0.43, "0 to 1.5 eV": 0.92}, "shares_at_the_fermi_level_percent": {"Co 3d": 49, "Ir 5d": 18, "Mo 4d": 18, "the rest": 15}, "states_at_the_fermi_level_per_eV_per_atom_of_its_element": {"Mo 4d": 0.35, "Co 3d": 0.49, "Ir 5d": 0.36}}, "structure": {"cell": {"a": 5.336, "b": 8.961, "c": 4.216}, "sites": [["Mo", "4c", 0, 0.1633, 0.25], ["Co", "8g", 0.2454, 0.9212, 0.25], ["Ir", "4c", 0, 0.6621, 0.25]], "relaxed_in": "r²SCAN", "starting_structure": "a calculated one from the Open Quantum Materials Database"}, "ground_state": {"method": "r²SCAN", "program": "our DFT code", "energy_above_hull_meV_per_atom": 84, "magnetic_order": "antiferromagnetic"}, "notes_on_the_results": {"notes": ["Within 1.5 eV of the Fermi level the density of states, per eV and atom and averaged over about 0.1 eV, is highest (1.70) at −0.95 eV. Within 1.5 eV of the Fermi level it is lowest (0.42) at +0.20 eV."]}, "run_times": {"this_property": ["Our DFT code, r²SCAN single point with density of states (16 atoms, 252 k-points, 1,536-point k-mesh for the density of states, spin-polarised): 1.9 min on 16 vCPUs (AMD EPYC)."]}}